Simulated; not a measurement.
{"formula": "LaZn", "space_group": "Pm-3m", "property": "surface energy and work function", "of": {"face": "(1 1 0)", "termination": "LaZn, with LaZn at 2.65 Å beneath it as cut"}, "method": {"name": "r²SCAN on a slab", "program": "dft", "known_error": "In our r²SCAN tests, work functions were 0.2 eV too low on average and up to 0.7 (37 faces of 16 crystals), and five elements' mean surface energies within 21% of measurement; compounds' are untested."}, "notes": ["The surface stress is rough: in our test on one face of a metal, it went from 0.8 to 1.9 N/m with the mesh and the thickness.", "The cut breaks 20.1 La–Zn (3.25 Å) and 10.0 La–La (3.75 Å) bonds per nm², for the two new faces together.", "The slab is bare and stoichiometric. A learned potential (PET-OMat) chose its cut and starting positions, from which r²SCAN relaxed it. A reconstruction may have been missed, and no other thickness was tried."], "values": {"surface_energy_J_per_m2": 0.83, "work_function_eV": 2.91, "tensile_surface_stress_averaged_over_directions_N_per_m": 1.5, "outer_atoms_move_out_from_slab_middle_A": {"La": 0.04, "Zn": -0.27}}, "structure": {"cell": {"a": 3.753}, "sites": [["La", "1a", 0, 0, 0], ["Zn", "1b", 0.5, 0.5, 0.5]], "relaxed_in": "r²SCAN", "starting_structure": "a measured one from the Crystallography Open Database", "slab": {"atoms": 12, "thickness_A": 15.9, "surface_cell": {"a": 3.75, "b": 5.31, "gamma": 90.0}}}, "ground_state": {"method": "r²SCAN", "program": "dft", "energy_above_hull_meV_per_atom": 0, "magnetic_order": "none"}, "run_times": {"this_property": ["The learned potential PET-OMat, first guess at the structure, which DFT may not use (2 atoms): 8 s on 4 vCPUs (AMD EPYC).", "The learned potential PET-OMat, screening and relaxations of candidate slabs, 3 runs (at most 112 atoms): from 15 s (1 face) to 55 s (8 faces) on 16 vCPUs (AMD EPYC), summing to 86 s.", "r²SCAN relaxation in a fixed cell, 3 runs (cell with vacuum): from 14 s (12 atoms, 70 k-points, 4 steps) to 37 s (28 atoms, 28 k-points, 4 steps) on 16 vCPUs, summing to 78 s.", "r²SCAN relaxation in a fixed cell (8 atoms, 100 k-points, cell with vacuum, 4 steps): 24 s on 4 vCPUs (AMD EPYC).", "r²SCAN single point, 3 runs (cell with vacuum): from 22 s (14 atoms, 121 k-points) to 50 s (28 atoms, 66 k-points) on 16 vCPUs, summing to 1.8 min.", "r²SCAN single point, 5 runs: from 11 s (2 atoms, 4,050 k-points) to 50 s (4 atoms, 1,980 k-points) on 4 vCPUs (AMD EPYC), summing to 2.1 min.", "Together these used 83 vCPU-minutes.", "These runs were for 4 cuts of its faces together."]}}